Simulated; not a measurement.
{"formula": "Tl3Ag2PaSe6", "space_group": "C2/m", "property": "relaxed structure and formation energy", "method": {"name": "r²SCAN+rVV10", "program": "dft", "known_error": "On compounds of Pa to Cm in our tests, with or without rVV10, it missed over 50 measured formation enthalpies by 0.07 to 0.08 eV per atom and 147 volumes by 2.2% on average. Its competing phases and elements may have used any of our builds. Put on one zero, their energies agreed within 0.13 meV per atom in nine of ten, but about one magnetic run in fifty ended in another state."}, "notes": ["DFT took every step of the relaxation. No distortion of lower symmetry was looked for, except any that an order of spins or orbitals brings, so the crystal may be unstable against one.", "The values with spin–orbit coupling rest on a further run, with no atom moved. All the others leave it out. With Pa to Cm we haven't tested the coupling's effect on the formation energy against measurement, and it can differ much between functionals and between programs.", "The hull is built from a list of measured and predicted phases of these elements, in the same method. Most of those were relaxed by a learned potential and then loosely by DFT, which in a few left the potential's cell as it was.", "In our tests the cohesive energies of 22 transition metals missed by 0.4 eV per atom on average, and a compound carries its elements' errors in proportion.", "In our tests the cohesive energies of Th to Cm missed by up to 1 eV per atom.", "Without spin–orbit coupling, which lowers free atoms of Tl, Pb, Bi and Po, the cohesive energy is too high.", "The states at the Fermi level are averaged over about 0.1 eV.", "A label such as Tl1 counts that element's sites, in the structure's order.", "The formation energy is relative to hcp Tl, fcc Ag, tetragonal Pa and trigonal Se.", "Our list of phases has no other structure of this formula, so none was compared.", "Few compounds of Pa have been made, so a missing competing phase is likelier than usual.", "Protactinium has no stable isotope, so this crystal is radioactive."], "caution": "Some of these results are doubtful; see the notes after them.", "values": {"formation_energy_eV_per_atom": -0.634, "energy_above_hull_meV_per_atom": 32, "cohesive_energy_eV_per_atom": 3.67, "band_gap_eV": 0.0, "states_at_fermi_level_per_eV_per_atom": 0.46, "unenhanced_sommerfeld_coefficient_mJ_per_K2_per_mol_of_atoms": 1.08, "density_g_per_cm3": 8.01, "volume_Å3_per_atom": 26.51, "magnetic_order": "none", "formation_energy_with_spin_orbit_eV_per_atom": -0.607, "band_gap_with_spin_orbit_eV": 0.0, "states_at_fermi_level_with_spin_orbit_per_eV_per_atom": 0.46, "dimensions_of_bonding": 3, "is_polar": false, "nearest_neighbours_Å": {"Ag–Se": 2.63, "Pa–Se": 2.75, "Tl–Se": 3.17}, "neighbours": {"Tl1": "6 Se (4 at 3.17 and 2 at 3.48 Å) [TlSe₆ octahedron, angles 75 to 105°]", "Tl2": "6 Se (2 at 3.18, 2 at 3.21 and 2 at 3.24 Å) and 1 Tl at 3.50 Å", "Ag": "6 Se (2 at 2.63, 2 at 2.67 and 2 at 3.16 Å) [AgSe₆ octahedron, uneven bonds, angles 83 to 96°]", "Pa": "6 Se (4 at 2.75 and 2 at 2.89 Å) [PaSe₆ octahedron]", "Se1": "2 Ag at 2.67 Å, 1 Pa at 2.89 Å and 3 Tl (2 at 3.24 and 1 at 3.48 Å)", "Se2": "2 Ag at 2.63 and 3.16 Å, 1 Pa at 2.75 Å and 3 Tl (1 at 3.17, 1 at 3.18 and 1 at 3.21 Å)"}, "shortest_distances_of_other_pairs_Å": {"Ag–Pa": 3.68, "Ag–Ag": 3.99}, "lowest_mixture_of_other_formulas": [{"formula": "TlAgSe", "space_group": "Pnma", "share_of_atoms": 0.5, "formation_energy_eV_per_atom": -0.304, "structure_is_from": "the Materials Project"}, {"formula": "PaSe3", "space_group": "P2_1/m", "share_of_atoms": 0.333, "formation_energy_eV_per_atom": -1.356, "structure_is_by_analogy": true}, {"formula": "TlSe", "space_group": "I4/mcm", "share_of_atoms": 0.167, "formation_energy_eV_per_atom": -0.371, "structure_is_from": "the Materials Project"}], "energy_above_that_mixture_meV_per_atom": 32}, "structure": {"cell": {"a": 7.233, "b": 11.364, "c": 8.212, "beta": 109.51}, "sites": [["Tl", "2a", 0, 0, 0], ["Tl", "4g", 0, 0.3458, 0], ["Ag", "4h", 0, 0.1761, 0.5], ["Pa", "2d", 0, 0.5, 0.5], ["Se", "4i", 0.2189, 0, 0.6815], ["Se", "8j", 0.2161, 0.3303, 0.7212]], "relaxed_in": "r²SCAN+rVV10", "before_relaxation": {"source": "a calculated one from the Alexandria database", "space_group": "C2/m", "cell": {"a": 7.493, "b": 11.464, "c": 8.357, "beta": 110.57}, "sites": [["Tl", "2a", 0, 0, 0], ["Tl", "4g", 0, 0.3458, 0], ["Ag", "4h", 0, 0.1765, 0.5], ["Pa", "2d", 0, 0.5, 0.5], ["Se", "4i", 0.2212, 0, 0.6734], ["Se", "8j", 0.2103, 0.3314, 0.7227]]}}, "notes_on_the_results": {"notes": ["Through its 6 Se, each Tl shares edges with 6 Tl, 4 Ag and 2 Pa, and corners with 4 Ag and 2 Pa. Through its 6 Se, Ag shares edges with 6 Tl, 3 Ag and 3 Pa, and corners with 6 Tl. Through its 6 Se, Pa shares edges with 6 Tl and 6 Ag, and corners with 6 Tl.", "Started from a learned potential's guess instead, DFT relaxes the crystal into another form, which isn't clearly lower.", "No lower state came from starting with parallel or opposed spins."]}, "run_times": {"relaxation_and_ground_state": ["The learned potential PET-MAD, first guess at the structure, which DFT may not use (12 atoms): 9 s on 4 vCPUs (AMD EPYC).", "r²SCAN+rVV10 single point, 2 runs (12 atoms, 30 k-points, spin-polarised): 46 to 53 s each on 4 vCPUs (Intel Xeon).", "r²SCAN+rVV10 single point, 14 runs: from 4 s (12 atoms, 5×5×5 k-mesh, light settings) to 64 s (24 atoms, 54 k-points, spin-polarised, light settings) on 16 vCPUs, summing to 5.8 min.", "r²SCAN+rVV10 relaxation, 4 runs (12 atoms): from 10 s (294 k-points, 2 steps) to 46 s (135 k-points, 7 steps) on 16 vCPUs, summing to 85 s.", "r²SCAN+rVV10 single point with band energies (12 atoms, 180 k-points, bands at 226 k-points): 34 s on 16 vCPUs (Intel Xeon).", "r²SCAN+rVV10 single point with density of states (12 atoms, 63 k-points, 504-point k-mesh for the density of states): 10 s on 16 vCPUs (AMD EPYC).", "r²SCAN+rVV10+SOC single point with density of states (12 atoms, 63 k-points, 504-point k-mesh for the density of states): 80 s on 16 vCPUs (Intel Xeon).", "Together these used 2.6 vCPU-hours."]}}